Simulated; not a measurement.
{"film": "amorphous In–Si oxide (In:Si = 5:1)", "defect": "one added H", "series": "Added H atoms in amorphous In–Si oxide (In:Si = 5:1), from site to site", "method": "Plane-wave PAW DFT in our DFT code, at the one k-point (¼, ¼, ¼) and at the film's own fixed lattice. r²SCAN found the structures, with the middle of a smooth cutoff at 330 eV in the searches and then at 540 eV. HSE06, DD-PBE0 and HISS are single points at those structures, at 510 eV. DD-PBE0 has 1/ε∞ = 0.274 of exact exchange, by the film's calculated ε∞, and HISS is a double range-separated hybrid. An even number of electrons was relaxed without spin, and then tested for a lower magnetic state in r²SCAN, but in the hybrids only at saddles with a narrow gap. \"HSE06, relaxed\" is no single point, but has each structure converged again in HSE06. At each charge DFT relaxed starting structures about the site, and for a full shell that stayed there a learned potential proposed more. The lowest form at the site was taken, which needn't be the lowest in the cell. Where hops were searched, it then settled, step by step, into any lower minimum that it reaches with its electrons kept, either over less than 0.2 eV or, if that minimum is no hop away, by a way no higher than its lowest hop. Values are for the settled form unless they say otherwise. H was searched throughout one sphere, of radius 3.5 Å about an O, so its forms lie at different places. At +1 it's a hydroxyl. At −1 it was searched as H⁻ on metal, and separately as a hydroxyl beside two electrons that metals trap within 4.2 Å of the H, and a level takes the lower of those in each method unless it says otherwise. That second search mostly began by drawing two metals together as the O between them made way, or by making room for a lone pair on any Sn, Sb or Ge. It had no learned potential, hops or settling, so how fast its form arises is unknown, and charge 0 wasn't started from it. A hop moves an O or H by over 1.5 Å to another site, or changes what an H is bonded to. It keeps any trapped electrons at every minimum and saddle on its way, and in r²SCAN has a barrier back of at least 0.15 eV. Its barrier is r²SCAN's highest saddle over the start, with no zero-point energy or correction for images. Where it has several, those within 0.1 eV of that one were tested too, and some lower ones, as where its prefactor is large. Its rate adds the waiting time over any of them that lengthens the wait by a quarter or more in some method. An untested one may still be the slowest. A rate is along that one way, and counts no time in any minimum but the start. A hop's end may fall further. A single hop may be undone, so these aren't the activation energies of diffusion. Climbing-image nudged elastic bands (NEBs) ran towards the likeliest neighbouring minima. A saddle was sought at each hump, and any that converged was relaxed down both sides, until saddles, or NEBs with no hump, joined the two ends, or a few rounds had run. The lowest hops found are given, with each sort of end in turn. Rates are from harmonic transition-state theory with quantum modes and no thermal expansion, times Skodje and Truhlar's tunnelling factor for a parabolic barrier. A prefactor is one saddle's rate divided by exp(−barrier/kT), so it includes the zero-point energy, which the barrier leaves out. Every method's rate has r²SCAN's prefactor, in which any other mode within 15 cm⁻¹ of zero counts as 15. The modes are the whole cell's, at the lower cutoff. Structures and charges are r²SCAN's. A metal counts as bonded to O and to H within 2.65 and 2.45 Å for In and 2.15 and 1.95 Å for Si. A bond to O is broken or made if it passes that by 0.15 Å on both sides. Coordinates are in Å from the O, the vacant site, the H or the middle of two H.", "film's_making": "The film is modelled by 6 cubic and periodic cells of 155 atoms, with no surface and no hydrogen of their own. They're fully oxidised (In at +3, Si at +4), so no cation dopes them, and they have no carriers. A learned potential cooled each from a melt, at 30 K/ps from 1,900 to 700 K, at no pressure. Its cations began mixed at random, and cells so small can't show whether they would separate. r²SCAN relaxed the cells to zero pressure, though a cube keeps a shear stress, mostly of 1 to 2 GPa, and aged them: it put a vacancy (neutral, and +2) or a proton at each O, or a hydride beside each metal atom, relaxed, undid that and relaxed again, and kept forms that were over 0.04 eV lower with no O–O or metal–metal bond. A wider search can still find lower ones. A sputtered or ALD film isn't made so, and its structure may differ.", "known_errors": "A random sample of defects was repeated, across some tens of amorphous oxides of In or Sn with various other cations. At the same structures, 55 r²SCAN barriers differed in VASP by 0.04 eV (root mean square; 5% of their mean). Against the RPA at the same structures, 227 barriers differed by 14% of their mean in r²SCAN, 8% in HSE06, 7% in DD-PBE0 and 18% in HISS (root mean squares). On average r²SCAN's were 7% lower, and HISS's 7% higher. The following tests are of the same methods in amorphous In–Ga–Zn oxides, and not in this film. At 34 sites r²SCAN's search was repeated with twice the effort and another seed. Of their 50 lowest barriers, 37 stayed within 0.05 eV. The rest moved by a median of 24%, and three several-fold, mostly as the defect began in another form. At the full cutoff and with opposite finite differences, 12 hops' r²SCAN prefactors moved by 0.08 of a decade (root mean square; 20%), but the harmonic approximation itself wasn't tested. Converged again in cells eight times as large, in r²SCAN at the lower cutoff, 61 barriers moved by 0.10 eV (root mean square; 12% of their mean), and most where the defect rearranges the film widely. Nine more had saddles whose filled level lay over r²SCAN's conduction edge or within 0.3 eV of it, and at least four of those ionised. Even with their electrons kept at the defect, the nine fell by 25% on average (17% in HSE06 at those structures), and two by over 75%. ", "lab_check": "Nothing that this method gives for defects in this film has been checked against measurements. Against six measured amorphous oxides with Sn or Mg, HSE06's gaps were on average 31% too narrow, and HISS's and DD-PBE0's 12 and 15% off (root mean squares). What follows is of the same method in oxides of In, Ga and Zn alone. We found no measurement of single hops in a film, or of H⁻'s, so only H⁺'s long-range diffusion was tested. For H⁺ in crystalline In₂O₃, HSE06's diffusivity at 450 °C was 6 times the measured one, within our bar of 30 times, but its activation energy was 44% (0.21 eV) too high, which misses our bar of 25%. In amorphous InGaZnO₄, HSE06's diffusivity (a geometric mean of eight cells) was off from four measured ones by a factor of 12 (from the logarithms' root mean square), within the bar of 30, being about 12 times too low at 100 °C and 19 times too high at 400. Its activation energy was 54% (0.44 eV) over the slope through those four, which misses the bar of 25%, and the other methods' were 46 to 68% over. The search was widened after the first comparison, in which HSE06 had a factor of 14 and 61%. The four are from one study, by way of a later paper's figure, of films rich in H whose ratio we took to be 1:1:1, and don't lie on one line: deuterium's slope up to 200 °C is 0.89 eV, and H's from 300 °C is 1.29. In crystalline ZnO, where we set no bar as measured slopes disagree, HSE06's diffusivity at 300 °C was about 85 times two measured ones, which traps may lower. Models of films' anneals and transistors' drift that were built on like calculations have missed their tests against measurements.", "cell": {"atoms": "In50 Si10 O95", "side_Å": 12.69, "film's_density_g/cm³": 6.14}, "site": "cell 5, site 101, an O that was chosen at random, apart from its cell's others", "charges": [{"charge": "+1", "start": {"hydrogen_is": "a hydroxyl", "hydrogen": [{"nearest_O_Å": 1.014, "next_O_Å": 1.59, "between_those_O_Å": 2.59, "nearest_O's_metals": "In at 2.11 Å (5 O), In at 2.26 Å (6 O), In at 2.33 Å (5 O)", "Bader_charge_e": 0.61}]}, "search": "36 relaxations at neighbouring places, 45 NEBs and 55 saddles", "hops": [{"hop": "the proton moves to another O", "saddles_on_the_way": 3, "H_moves_Å": [3.38], "film's_change": {"furthest_move": "In by 0.88 Å", "move_over_0.5_Å": "1 In and 1 O", "bonds_broken": "1 In–O", "bonds_made": "2 In–O"}, "saddle": {"its_unstable_mode_moves_most": "H", "hydrogen": [{"nearest_O_Å": 1.198, "next_O_Å": 1.24, "between_those_O_Å": 2.43, "nearest_O's_metals": "In at 2.10 Å (6 O), In at 2.10 Å (6 O), In at 2.44 Å (5 O)", "Bader_charge_e": 0.6}], "atoms_within_3.5_Å_of_the_moving_H_xyz": "H 0.00 0.00 0.00; O -0.95 0.32 -0.65; O 0.90 -0.48 0.71; In -0.71 -1.67 1.50; In -0.46 -1.25 -1.96; O 1.50 2.00 -0.49; In -0.62 2.38 -0.78; In 1.45 1.45 1.59; O -0.52 2.24 1.59; O -1.37 -2.42 -0.41; O -2.50 -0.41 1.52; O 1.28 -0.37 -2.86; In 2.33 -2.25 0.33; O 1.36 -2.60 -1.48; In -3.34 0.52 -0.21; O -0.47 -0.22 3.43", "imaginary_wavenumber_cm⁻¹": 810}, "end": {"hydrogen_is": "a hydroxyl", "hydrogen": [{"nearest_O_Å": 0.974, "next_O_Å": 2.0, "between_those_O_Å": 2.69, "nearest_O's_metals": "In at 2.24 Å (6 O), In at 2.29 Å (5 O), In at 2.32 Å (5 O)", "Bader_charge_e": 0.6}]}, "end_over_the_start_eV": {"r²SCAN": 0.27, "HSE06": 0.46, "DD-PBE0": 0.48, "HISS": 0.64, "HSE06, relaxed": 0.44}, "barrier_eV": {"r²SCAN": 0.66, "HSE06": 0.82, "DD-PBE0": 0.84, "HISS": 1.0, "HSE06, relaxed": 0.82}, "barrier's_range_across_methods": {"eV": 0.34, "percent_of_their_mean": 41}, "zero-point_change_eV": -0.15, "other_saddles_that_slow_it": [{"over_r²SCAN's_highest_eV": {"r²SCAN": -0.04, "HSE06": -0.21, "DD-PBE0": -0.24, "HISS": -0.43}, "imaginary_wavenumber_cm⁻¹": 430, "zero-point_change_eV": -0.02, "prefactor_THz": {"100 °C": 55.0, "250 °C": 63.0, "400 °C": 71.0}}, {"over_r²SCAN's_highest_eV": {"r²SCAN": -0.06, "HSE06": -0.09, "DD-PBE0": -0.11, "HISS": -0.15}, "imaginary_wavenumber_cm⁻¹": 70, "zero-point_change_eV": -0.03, "prefactor_THz": {"100 °C": 23.0, "250 °C": 24.0, "400 °C": 25.0}}], "rates": {"100 °C": {"prefactor_THz": 1200.0, "log10_of_the_rate_per_second": {"r²SCAN": 5.0, "HSE06": 3.5, "DD-PBE0": 3.2, "HISS": 1.4, "HSE06, relaxed": 3.5}, "range_in_decades": 3.6, "H's_rate_over_D's": 1.2}, "250 °C": {"prefactor_THz": 470.0, "log10_of_the_rate_per_second": {"r²SCAN": 7.3, "HSE06": 6.3, "DD-PBE0": 6.1, "HISS": 4.8, "HSE06, relaxed": 6.2}, "range_in_decades": 2.6, "H's_rate_over_D's": 1.1}, "400 °C": {"prefactor_THz": 290.0, "log10_of_the_rate_per_second": {"r²SCAN": 8.7, "HSE06": 7.8, "DD-PBE0": 7.7, "HISS": 6.7, "HSE06, relaxed": 7.8}, "range_in_decades": 2.0, "H's_rate_over_D's": 1.1}}, "notes": ["Its rates, and H's over D's (in r²SCAN), count the other saddles given too, while the barrier and the prefactor beside them are those of r²SCAN's highest alone. A height over it is from single points at both saddles, as the search left them, with spin tested only at a narrow gap. Relaxed HSE06 takes HSE06's."]}, {"hop": "the proton moves to another O", "saddles_on_the_way": 3, "at_the_highest": "H turns on its O", "H_moves_Å": [3.32], "film's_change": {"furthest_move": "O by 0.63 Å", "move_over_0.5_Å": "1 O", "bonds_broken": "1 In–O"}, "saddle": {"its_unstable_mode_moves_most": "H", "hydrogen": [{"nearest_O_Å": 0.983, "next_O_Å": 1.96, "between_those_O_Å": 2.78, "nearest_O's_metals": "In at 2.16 Å (5 O), In at 2.37 Å (6 O), In at 2.47 Å (6 O), In at 2.53 Å (5 O)", "Bader_charge_e": 0.61}], "atoms_within_3.5_Å_of_the_moving_H_xyz": "H 0.00 0.00 0.00; O -0.37 0.32 0.85; O 0.86 -1.61 -0.72; O 0.71 1.18 -1.43; In 1.71 -0.97 1.16; In -1.38 1.60 -1.08; In -1.64 -1.07 1.90; In 2.10 -0.28 -1.86; In 0.13 2.19 2.21; O 0.30 -2.07 2.37; O 3.18 0.11 0.03; O -1.62 2.77 0.68; O 1.70 0.54 2.79; O -2.56 0.33 -2.18; O -3.15 0.28 1.44", "imaginary_wavenumber_cm⁻¹": 263}, "end": {"hydrogen_is": "a hydroxyl", "hydrogen": [{"nearest_O_Å": 1.012, "next_O_Å": 1.6, "between_those_O_Å": 2.55, "nearest_O's_metals": "In at 2.13 Å (5 O), In at 2.21 Å (5 O), In at 2.46 Å (6 O)", "Bader_charge_e": 0.61}]}, "end_over_the_start_eV": {"r²SCAN": 0.64, "HSE06": 0.62, "DD-PBE0": 0.62, "HISS": 0.63, "HSE06, relaxed": 0.57}, "barrier_eV": {"r²SCAN": 0.8, "HSE06": 0.79, "DD-PBE0": 0.78, "HISS": 0.78, "HSE06, relaxed": 0.78}, "barrier's_range_across_methods": {"eV": 0.02, "percent_of_their_mean": 2}, "zero-point_change_eV": -0.04, "rates": {"100 °C": {"prefactor_THz": 140.0, "log10_of_the_rate_per_second": {"r²SCAN": 3.4, "HSE06": 3.5, "DD-PBE0": 3.6, "HISS": 3.6, "HSE06, relaxed": 3.6}, "range_in_decades": 0.2, "H's_rate_over_D's": 1.2}, "250 °C": {"prefactor_THz": 140.0, "log10_of_the_rate_per_second": {"r²SCAN": 6.5, "HSE06": 6.6, "DD-PBE0": 6.6, "HISS": 6.6, "HSE06, relaxed": 6.6}, "range_in_decades": 0.2, "H's_rate_over_D's": 1.1}, "400 °C": {"prefactor_THz": 140.0, "log10_of_the_rate_per_second": {"r²SCAN": 8.2, "HSE06": 8.3, "DD-PBE0": 8.3, "HISS": 8.3, "HSE06, relaxed": 8.3}, "range_in_decades": 0.1, "H's_rate_over_D's": 1.1}}}, {"hop": "the proton moves to another O", "saddles_on_the_way": 1, "H_moves_Å": [3.17], "film's_change": {"furthest_move": "In by 0.60 Å", "move_over_0.5_Å": "1 In", "bonds_broken": "1 In–O"}, "saddle": {"its_unstable_mode_moves_most": "H", "hydrogen": [{"nearest_O_Å": 1.15, "next_O_Å": 1.27, "between_those_O_Å": 2.34, "nearest_O's_metals": "In at 2.12 Å (6 O), In at 2.18 Å (6 O), In at 2.21 Å (6 O)", "Bader_charge_e": 0.6}], "atoms_within_3.5_Å_of_the_moving_H_xyz": "H 0.00 0.00 0.00; O -0.26 1.10 -0.18; O 0.72 -0.90 0.53; In 1.77 1.04 0.67; In -1.36 -1.21 1.58; In 0.15 0.94 -2.32; O 1.19 -0.87 -2.53; O 2.12 1.48 -1.49; O -2.32 -1.90 -0.12; O -1.40 0.57 2.70; In -1.49 2.83 -0.36; In 2.19 -2.38 0.04; O -1.81 0.16 -2.73; O -3.11 1.40 -0.78", "imaginary_wavenumber_cm⁻¹": 785}, "end": {"hydrogen_is": "a hydroxyl", "hydrogen": [{"nearest_O_Å": 0.982, "next_O_Å": 1.78, "between_those_O_Å": 2.74, "nearest_O's_metals": "In at 2.12 Å (6 O), In at 2.18 Å (6 O), In at 2.33 Å (6 O)", "Bader_charge_e": 0.6}]}, "end_over_the_start_eV": {"r²SCAN": 0.55, "HSE06": 0.56, "DD-PBE0": 0.56, "HISS": 0.57, "HSE06, relaxed": 0.54}, "barrier_eV": {"r²SCAN": 0.92, "HSE06": 1.0, "DD-PBE0": 1.02, "HISS": 1.1, "HSE06, relaxed": 0.99}, "barrier's_range_across_methods": {"eV": 0.18, "percent_of_their_mean": 18}, "zero-point_change_eV": -0.14, "rates": {"100 °C": {"prefactor_THz": 980.0, "log10_of_the_rate_per_second": {"r²SCAN": 2.6, "HSE06": 1.5, "DD-PBE0": 1.3, "HISS": 0.2, "HSE06, relaxed": 1.6}, "range_in_decades": 2.4, "H's_rate_over_D's": 3.7}, "250 °C": {"prefactor_THz": 320.0, "log10_of_the_rate_per_second": {"r²SCAN": 5.7, "HSE06": 4.9, "DD-PBE0": 4.7, "HISS": 4.0, "HSE06, relaxed": 4.9}, "range_in_decades": 1.7, "H's_rate_over_D's": 2.5}, "400 °C": {"prefactor_THz": 190.0, "log10_of_the_rate_per_second": {"r²SCAN": 7.4, "HSE06": 6.8, "DD-PBE0": 6.7, "HISS": 6.1, "HSE06, relaxed": 6.8}, "range_in_decades": 1.3, "H's_rate_over_D's": 2.0}}}], "notes": ["It also shifts to and from a neighbouring place, over less than 0.2 eV and with too low a barrier back to count as a hop."]}, {"charge": "−1", "start": {"hydrogen_is": "H on metal", "hydrogen": [{"nearest_O_Å": 2.686, "its_metals": "In at 1.81 Å (5 O), In at 1.94 Å (5 O)", "Bader_charge_e": -0.45}]}, "search": "22 relaxations at neighbouring places, 18 NEBs and 28 saddles", "ionising": "It can give electrons to the conduction band, as it becomes a hydroxyl. In r²SCAN the lowest such way found has its top 1.71 eV over the start. That is only an upper bound, and has no rate, since the band lies well over its true edge at this k-point.", "hops": [{"hop": "H moves among the metals", "saddles_on_the_way": 1, "H_moves_Å": [2.47], "film's_change": {"furthest_move": "O by 1.64 Å", "move_over_0.5_Å": "5 O", "bonds_broken": "6 In–O", "bonds_made": "3 In–O"}, "saddle": {"its_unstable_mode_moves_most": "H", "hydrogen": [{"nearest_O_Å": 2.413, "its_metals": "In at 1.88 Å (6 O), In at 2.22 Å (5 O)", "Bader_charge_e": -0.45}], "atoms_within_3.5_Å_of_the_moving_H_xyz": "H 0.00 0.00 0.00; In -1.38 0.37 -1.23; In 0.10 0.56 2.15; O 1.63 1.50 0.96; O -0.49 -2.02 -1.28; O -1.10 2.27 -0.40; O -2.31 -1.05 0.42; In 2.63 -0.22 0.43; Si -1.48 -2.35 -0.10; O 1.64 -1.05 2.21; O 2.08 -2.25 -0.24; In 1.35 -1.75 -2.18; In 0.90 2.98 -0.32; O 1.46 1.85 -2.15; O -0.73 -2.94 1.24; O 2.88 -0.25 -1.71", "imaginary_wavenumber_cm⁻¹": 210}, "end": {"hydrogen_is": "H on metal", "hydrogen": [{"nearest_O_Å": 2.336, "its_metals": "In at 1.89 Å (5 O), In at 1.90 Å (4 O)", "Bader_charge_e": -0.44}]}, "end_over_the_start_eV": {"r²SCAN": 0.48, "HSE06": 0.4, "DD-PBE0": 0.39, "HISS": 0.36, "HSE06, relaxed": 0.39}, "barrier_eV": {"r²SCAN": 0.96, "HSE06": 0.95, "DD-PBE0": 0.96, "HISS": 1.05, "HSE06, relaxed": 0.95}, "barrier's_range_across_methods": {"eV": 0.1, "percent_of_their_mean": 10}, "zero-point_change_eV": -0.05, "rates": {"100 °C": {"prefactor_THz": 85.0, "log10_of_the_rate_per_second": {"r²SCAN": 1.0, "HSE06": 1.1, "DD-PBE0": 0.9, "HISS": -0.2, "HSE06, relaxed": 1.1}, "range_in_decades": 1.4, "H's_rate_over_D's": 1.4}, "250 °C": {"prefactor_THz": 65.0, "log10_of_the_rate_per_second": {"r²SCAN": 4.6, "HSE06": 4.7, "DD-PBE0": 4.5, "HISS": 3.7, "HSE06, relaxed": 4.7}, "range_in_decades": 1.0, "H's_rate_over_D's": 1.3}, "400 °C": {"prefactor_THz": 57.0, "log10_of_the_rate_per_second": {"r²SCAN": 6.6, "HSE06": 6.7, "DD-PBE0": 6.5, "HISS": 5.9, "HSE06, relaxed": 6.6}, "range_in_decades": 0.8, "H's_rate_over_D's": 1.2}}}, {"hop": "from H on metal to a hydroxyl", "saddles_on_the_way": 1, "H_moves_Å": [1.5], "film's_change": {"furthest_move": "In by 0.45 Å", "bonds_made": "1 In–O"}, "saddle": {"its_unstable_mode_moves_most": "H", "hydrogen": [{"nearest_O_Å": 1.402, "next_O_Å": 2.55, "between_those_O_Å": 2.8, "nearest_O's_metals": "In at 2.14 Å (5 O), In at 2.14 Å (5 O), In at 2.20 Å (6 O)", "its_metals": "In at 1.98 Å (5 O)", "Bader_charge_e": 0.01}], "atoms_within_3.5_Å_of_the_moving_H_xyz": "H 0.00 0.00 0.00; O 0.73 0.73 0.96; In -1.76 0.11 -0.91; O -1.58 2.00 0.01; In 2.32 -0.70 0.84; In 0.48 -1.93 -1.61; O 1.08 1.65 -1.72; In 0.40 2.71 0.08; O 2.36 -0.58 -1.29; In -0.31 0.21 2.76; O 1.40 -2.53 0.24; O -2.66 -1.29 0.81; O 1.23 -1.36 2.71; Si 2.39 0.78 -2.16; O -1.22 -3.05 -0.80; O -1.71 1.37 -2.73", "imaginary_wavenumber_cm⁻¹": 1293}, "end": {"hydrogen_is": "a hydroxyl", "hydrogen": [{"nearest_O_Å": 0.987, "next_O_Å": 2.44, "between_those_O_Å": 2.84, "nearest_O's_metals": "In at 2.22 Å (5 O), In at 2.26 Å (6 O), In at 2.32 Å (6 O)", "Bader_charge_e": 0.52}], "trapped_electrons": {"of_the_highest_filled_level": "In with 5 O has 19% (and gains 0.68 e), In with 5 O has 11% (and gains 0.26 e)", "closest_of_those_metals": "In–In at 2.97 Å, against 3.80 in the perfect film"}}, "end_over_the_start_eV": {"r²SCAN": 0.52, "HSE06": 0.56, "DD-PBE0": 0.61, "HISS": 0.86, "HSE06, relaxed": 0.52}, "barrier_eV": {"r²SCAN": 1.13, "HSE06": 1.2, "DD-PBE0": 1.25, "HISS": 1.48, "HSE06, relaxed": 1.2}, "barrier's_range_across_methods": {"eV": 0.34, "percent_of_their_mean": 27}, "zero-point_change_eV": -0.1, "rates": {"100 °C": {"prefactor_THz": 1100.0, "log10_of_the_rate_per_second": {"r²SCAN": -0.2, "HSE06": -1.2, "DD-PBE0": -1.8, "HISS": -4.9, "HSE06, relaxed": -1.1}, "range_in_decades": 4.6, "H's_rate_over_D's": 4.3}, "250 °C": {"prefactor_THz": 320.0, "log10_of_the_rate_per_second": {"r²SCAN": 3.6, "HSE06": 2.9, "DD-PBE0": 2.5, "HISS": 0.3, "HSE06, relaxed": 3.0}, "range_in_decades": 3.3, "H's_rate_over_D's": 2.3}, "400 °C": {"prefactor_THz": 200.0, "log10_of_the_rate_per_second": {"r²SCAN": 5.8, "HSE06": 5.3, "DD-PBE0": 5.0, "HISS": 3.3, "HSE06, relaxed": 5.3}, "range_in_decades": 2.6, "H's_rate_over_D's": 1.9}}, "notes": ["At the end, in r²SCAN, the highest filled level lies over the conduction edge or within 0.3 eV of it, so in a larger cell the band may take its electrons."]}]}], "note_on_the_runs": "A run of rough relaxations has up to four, with the time of all and the steps of the longest.", "run_times": ["rough r²SCAN relaxations of a search, in our DFT code, 16 runs (156 atoms): 121 to 868 s each on 4 vCPUs (AMD EPYC, Intel Xeon).", "rough r²SCAN bands, with their saddles and descents, in our DFT code, 63 runs (156 atoms): 352 to 8,342 s each on 4 vCPUs (AMD EPYC, Intel Xeon).", "r²SCAN saddle search and single point, in our DFT code, 6 runs (156 atoms): 218 to 1,143 s each on 8 vCPUs (AMD EPYC, Intel Xeon).", "single points in HSE06, DD-PBE0, HISS, with the search for lower states, in our DFT code, 10 runs (156 atoms): 36 to 66 s each on one H100.", "HSE06 saddle search and single point, in our DFT code, 5 runs (156 atoms): 26 to 46 s each on one H100.", "r²SCAN relaxation and single point, in our DFT code, 5 runs (156 atoms): 194 to 589 s each on 8 vCPUs (AMD EPYC 9755, Intel Xeon).", "HSE06 relaxation and single point, in our DFT code, 5 runs (156 atoms): 21 to 27 s each on one H100.", "the whole cell's rough r²SCAN force constants, by finite differences, in our DFT code, 10 runs (156 atoms): 138 to 182 s each on one H100.", "single points in r²SCAN, HSE06, DD-PBE0, HISS, with the search for lower states, in our DFT code, 5 runs (156 atoms): 39 to 60 s each on one H100."]}